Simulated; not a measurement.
{"title": "A matched pair for the selective deposition of Ru: Ru(tmm)(CO)₃, with IMe as the inhibitor, on TiN(100) and on Si₃N₄", "precursor": "Ru(tmm)(CO)₃ [tricarbonyl(trimethylenemethane)ruthenium]", "inhibitor": "IMe [1,3-dimethylimidazol-2-ylidene]", "co-reactant": "H₂ [hydrogen]", "series": ["Selective deposition: Ru(tmm)(CO)₃ [tricarbonyl(trimethylenemethane)ruthenium], after each inhibitor, on two surfaces. The first is bare TiN(100), and the second is amorphous Si₃N₄ with 4.3 NH₂ and 4.3 NH per nm²"], "method": "Plane-wave PAW DFT, on periodic slabs. Learned potentials quenched any glass and proposed the poses and paths, and r²SCAN+rVV10 refined the lowest, so it gives the structures, bond lengths and charges. The other functionals' energies are single points on those structures, with hybrids only where the slab has a gap. A lower pose or path may exist, and only a few sorts of first reaction were searched. On a layer those were up to three sorts at what is left of the surface, and one attack on the inhibitor.", "known_errors": "Such calculations failed our test of whether they predict a measured selectivity. A kinetic rule, which we fixed beforehand, turned their energies into a call of growth on one surface, on the other, or with no selectivity. It was right for 22 of 50 published cases (44%), where always saying “no selectivity” is right for 25. Of the 25 selective cases it got 6 and had 3 backwards, and it called 9 of the other 25 selective. Where all the functionals agreed it was right for 19 of 38. On 24 further cases it got 11, as does that same guess. This tests the slabs, the energies and that rule together, and says nothing of any one energy's accuracy. The simpler comparisons of rates that are given here weren't tested themselves, and neither they nor the methods' agreement should be read as a forecast of whether or where a film grows. Each surface is one small, ideal patch, which is taken to stay as it is. A rate is that of the most reactive site that was found, however scarce, so a face with few such sites can seem as reactive as one with many. Steps, grain boundaries, dirt, later reactions, the precursor's decomposition in the gas and the growth of nuclei are left out, so a ratio of first steps' rates isn't a film's selectivity. This method's transition states missed our check against measurements: r²SCAN+rVV10 put 18 of 19, mostly of small molecules on silicon and metals, lower against the gas than experiments do, and was off by 0.38 eV on average (76% of their mean size, or 3.7 decades in a rate at 250 °C), and rev-vdW-DF2 by 0.30 eV (59%). A second check judged r²SCAN+rVV10's mean errors by pass marks that we fixed beforehand. Its measurements are mostly of small molecules, and its desorptions mostly of weakly bound ones, near 200 K. The 55 free-energy barriers to desorption from metals were 22% off, mostly too high, which passes, but is no better than guessing one value for all (rev-vdW-DF2 was 30% off, mostly too low, and misses). Without Au and Ag r²SCAN+rVV10's error is 32%, which would miss. The 31 on bare oxides and graphite were 18% off, which passes (rev-vdW-DF2 was 29% off, and misses). The 20 prefactors of desorption were 1.5 decades off, mostly too high, which only just passes, but is no better than guessing one value for all. The 16 free-energy barriers to a first reaction on metals were 26% off, mostly too low, which misses (rev-vdW-DF2 was 26% off, mostly too low, and misses). The 14 free-energy barriers to a layer's decomposition on metals were 51% off, mostly too high, which misses, and is no better than guessing one value for all (rev-vdW-DF2 was 50% off, and misses). The worst was four times too high, in a perfect layer that left its fragments no free site, and 3 more layers gave no value. The 10 chances that a precursor reacts at a collision were 4.2 decades off, too high in 8, which misses, and is no better than guessing one value for all (rev-vdW-DF2 was 4.0 decades off, too high in 8, and misses). About half of those references are our estimates from the dose that saturates a face, whereas the calculation is for its best site. The 12 chances that H₂ or CH₄ reacts at a collision with a metal were 1.6 decades off, too high in 12, which passes (rev-vdW-DF2 was 1.0 decades off, too high in 10, and passes). The 43 full layers' densities were 27% off, which misses. On metals the outcome was right for 42 of 43 molecules that react on heating, and 18 of 27 that leave whole, which misses. Another 5 of its slowest cases hadn't ended. No rate was checked for a precursor of Mo, Ru or Hf, on a native oxide, or for any precursor on a layer. The Si₃N₄ slab isn't in its lowest form. The values here count from the slab as it was prepared, unless they say otherwise.", "definitions": "Energies are electronic ones, in eV, with no zero-point term. A binding energy, a top and a reaction energy count from the surface and the molecule apart, and are negative where they lie lower. A reaction's top is its highest saddle, or what stands in for one, and its products may lie higher still. Its barrier is that top above the whole molecule's bound state, as it's given. No barrier was searched between that state and the gas or a path's start, so the desorption barrier is taken as the binding's size. A reaction's values are those of the site where its path was followed, and its product may lie lower at another. A table of the fastest reaction's rates takes each method's own fastest at each temperature. But on a layer each reaction's way in from the gas was followed too, and gives the top where it's the harder step. A layer's loss counts from the intact layer, with any co-reactant apart. It's that of one of the better-held molecules, so a weaker one may go sooner, and the last ones later. A method that has no value for it is given r²SCAN+rVV10's in the fates. Those and the uptakes are a freshly dosed layer's, before any co-reactant. A star marks what is bound to the surface, and ·H a molecule or ligand that has taken up a hydrogen.", "rates": {"about": "Rates are by transition-state theory, from each named method's energies on r²SCAN+rVV10's structures, with a value for each temperature. The spread is the range of the methods' logarithms. rev-vdW-DF2 and optB88-vdW are close kin, so their agreement shows little. Gases are ideal, with their translation, rigid rotation, symmetry number and spin. Calculated vibrations are r²SCAN+rVV10's harmonic ones, of the whole molecule and of the surface's light atoms that it engages. A small imaginary one counts as real, and any under 50 cm⁻¹ is raised to that. Estimated vibrations come from a rule of ours, which turns a gas's rigid motions into soft vibrations and is fitted to calculated ones, so their prefactors are only typical ones. On 919 calculated states, most of them outside that fit, it misses the free energy's thermal part by 12% on average (about 13-fold in a rate at 280 °C), and by far more with bulky ligands, so it's shifted to match a like calculated state where there is one. For a bulky precursor that is bonded or reacting on an insulator's layer, that shift instead comes from fits of ours to how tightly its structure is held, made on about 4,000 calculated states. With each face left out in turn, they miss those states' thermal part by 5% on average (about threefold in a rate at 250 °C). They're less sure in the most crowded states, and at a top that is no saddle. On a conductor's layer the same fits are used, and are less sure, since they were made on insulators. They're corrected there by half of their mean miss on the clean face, for that precursor or else for others. Every site is taken to cover 0.2 nm², to match the calculated one, to ignore its neighbours and to trap each molecule that strikes it while it's empty. Desorption follows from that by detailed balance. “At once” marks a constant over kT/h, about 10¹³ s⁻¹, where this theory fails and no spread is given. A reaction's rate is how fast an unreacted site is converted for good, if that were its only reaction. A product can fall back until its by-product leaves, or until a further step uses it up, which is assumed to take a second. Only the time that a site spends unreacted is counted, so a rate can exceed that step's. A layer's group that leaves as a molecule counts as lost only once it's in the gas. An H atom that splits off an arriving molecule on a metal is assumed not to return. The rate includes the wait for a molecule, so it can't exceed the collisions, and methods that all reach that limit may still differ on the barrier. Tunnelling, other conformers and a weakly bound molecule's free gliding are left out, so the spread isn't the whole error. These are single steps on an ideal face, and not rates of growth.", "celsius": [150, 250, 350], "pressures_Pa": {"precursor": 10, "inhibitor": 100, "co-reactant": 100}}, "surfaces": {"TiN(100)": {"is": "bare TiN(100)", "work_function_eV": {"r²SCAN+rVV10": 2.79}}, "Si₃N₄": {"is": "amorphous Si₃N₄ with 4.3 NH₂ and 4.3 NH per nm²", "note": "This is one patch of 1.2 nm² of one glass, whose sites differ from each other and from other patches'. Its top has tetrahedra that share an edge, which may be unusually reactive.", "slab's_band_edges_from_the_vacuum_eV": {"r²SCAN+rVV10": {"highest_filled": -4.53, "lowest_empty": -0.76}, "HSE06-D3(BJ)": {"highest_filled": -5.15, "lowest_empty": -0.75}}}}, "precursor_on_the_clean_surfaces": {"TiN(100)": {"cell": "1.16 nm², 104 atoms before the gas, 3×3 k-points and 540 eV", "whole_molecule": {"held_by": "2 bonds between its C and the face's Ti and 3 bonds between its O and the face's Ti", "shortest_distances_Å": {"its C to the face's Ti": 2.13, "its O to the face's Ti": 2.13}, "its_most_stretched_bond": "C–O, by 8%", "bader_charge_of_the_bound_molecule_e": -1.15, "binding_energy_eV": {"r²SCAN+rVV10": -1.53, "rev-vdW-DF2": -1.04, "optB88-vdW": -1.26, "spread": "0.49 eV (32%)"}, "vibrations": "calculated", "desorption": {"log10_prefactor_per_second_at_250_C": 19.3, "log10_rate_constant_per_second": {"r²SCAN+rVV10": [1.7, 5.1, 7.4], "rev-vdW-DF2": [7.6, 9.9, 11.4], "optB88-vdW": [5.0, 7.8, 9.6], "spread": [5.9, 4.8, 4.0]}}}, "fastest_reaction_by_r²SCAN+rVV10_at_250_C": {"equation": "Ru(tmm)(CO)₃ → Ru(tmm)(CO)₂* + CO*", "doubts": ["Some of these results are doubtful; see the notes after them."], "sort": "scission of its Ru–CO bond", "lengths_at_its_top_Å": {"Ru–C, parting": 2.74}, "bader_charge_of_the_gas's_atoms_at_its_end_e": -1.15, "barrier_eV": {"r²SCAN+rVV10": 0.76, "rev-vdW-DF2": 0.74, "optB88-vdW": 0.69, "spread": "0.07 eV (9%)"}, "top_eV": {"r²SCAN+rVV10": -0.77, "rev-vdW-DF2": -0.3, "optB88-vdW": -0.57, "spread": "0.47 eV (61%)"}, "reaction_energy_eV": {"r²SCAN+rVV10": -1.75, "rev-vdW-DF2": -1.32, "optB88-vdW": -1.57, "spread": "0.43 eV (25%)"}, "vibrations": "calculated", "log10_prefactor_per_second_at_250_C": 13.1, "notes_on_the_results": {"doubts": ["By r²SCAN+rVV10 at 250 °C its product mostly falls back, so its rate rests on the assumed further step, and would be higher if that is quicker, as when its parts move apart on the metal or one of them desorbs.", "Its reaction energy is that of a lower form of the product, to which no way was calculated."]}}, "other_reactions": [{"equation": "Ru(tmm)(CO)₃ → RuC₇H₆O₃*, with new covalent bonds", "r²SCAN+rVV10": {"reaction_energy_eV": -1.32}, "notes_on_the_results": {"doubts": ["At 250 °C its product mostly falls back."]}}, {"equation": "Ru(tmm)(CO)₃ → C₇H₅O₃Ru* + H*, by C–H scission, with the H going to the face's N", "r²SCAN+rVV10": {"top_eV": 0.39, "reaction_energy_eV": 0.11}, "notes_on_the_results": {"doubts": ["At 250 °C its product mostly falls back."]}}]}, "Si₃N₄": {"cell": "1.16 nm², 105 atoms before the gas, 1×1 k-points and 540 eV", "whole_molecule": {"held_by": "no bond or hydrogen bond, going by distances", "shortest_distances_Å": {"its H to the face's N": 2.42}, "bader_charge_of_the_bound_molecule_e": -0.03, "binding_energy_eV": {"r²SCAN+rVV10": -0.68, "rev-vdW-DF2": -0.58, "optB88-vdW": -0.78, "HSE06-D3(BJ)": -0.76, "ωB97M-V": -0.72, "spread": "0.20 eV (29%)"}, "vibrations": "calculated", "desorption": {"log10_prefactor_per_second_at_250_C": 17.0, "log10_rate_constant_per_second": {"r²SCAN+rVV10": [10.3, 11.6, 12.4], "rev-vdW-DF2": [11.5, 12.6, "at once"], "optB88-vdW": [9.1, 10.6, 11.7], "HSE06-D3(BJ)": [9.3, 10.8], "ωB97M-V": [9.8, 11.2]}}}, "fastest_reaction_by_r²SCAN+rVV10_at_250_C": {"equation": "Ru(tmm)(CO)₃ → Ru(tmm)(CO)₂* + CO", "sort": "loss of its CO to the gas", "lengths_at_its_top_Å": {"Ru–C, parting": 2.59, "Ru–N, forming": 2.79}, "barrier_eV": {"r²SCAN+rVV10": 1.6, "rev-vdW-DF2": 1.56, "optB88-vdW": 1.49, "HSE06-D3(BJ)": 1.6, "ωB97M-V": 1.57, "spread": "0.11 eV (7%)"}, "top_eV": {"r²SCAN+rVV10": 0.92, "rev-vdW-DF2": 0.98, "optB88-vdW": 0.71, "HSE06-D3(BJ)": 0.84, "ωB97M-V": 0.85, "spread": "0.27 eV (29%)"}, "reaction_energy_with_the_by_product_in_the_gas_eV": {"r²SCAN+rVV10": 0.4, "rev-vdW-DF2": 0.5, "optB88-vdW": 0.27, "HSE06-D3(BJ)": 0.17, "ωB97M-V": 0.06, "spread": "0.44 eV (110%)"}, "desorption_barrier_of_the_by_product_eV": {"r²SCAN+rVV10": 0.23, "rev-vdW-DF2": 0.2, "optB88-vdW": 0.27, "HSE06-D3(BJ)": 0.23, "ωB97M-V": 0.22, "spread": "0.07 eV (30%)"}, "vibrations": "calculated", "log10_prefactor_per_second_at_250_C": 13.0}, "other_reactions": [{"equation": "N–H* + Ru(tmm)(CO)₃ → N–Ru(CO)₃(tmm·H)*", "doubts": ["Some of these results are doubtful; see the notes after them."], "r²SCAN+rVV10": {"reaction_energy_eV": -0.41}, "notes_on_the_results": {"doubts": ["At 250 °C its product mostly falls back.", "Its saddle is very loose, or another motion's.", "Its reaction energy is that of a lower form of the product, to which no way was calculated."]}}, {"equation": "Ru(tmm)(CO)₃ → RuC₇H₆O₃(NH₂)*, with what it took from the face in brackets", "r²SCAN+rVV10": {"top_eV": 0.96, "reaction_energy_eV": -0.61}}]}}, "inhibitor_on_the_clean_surfaces": {"TiN(100)": {"cell": "1.16 nm², 104 atoms before the gas, 3×3 k-points and 510 eV", "whole_molecule": {"held_by": "1 bond between its C and the face's Ti", "shortest_distances_Å": {"its C to the face's Ti": 2.3}, "bader_charge_of_the_bound_molecule_e": -0.02, "binding_energy_eV": {"r²SCAN+rVV10": -1.58, "rev-vdW-DF2": -1.41, "optB88-vdW": -1.52, "spread": "0.17 eV (11%)"}, "vibrations": "calculated", "desorption": {"log10_prefactor_per_second_at_250_C": 17.7, "log10_rate_constant_per_second": {"r²SCAN+rVV10": [0.2, 3.6, 5.8], "rev-vdW-DF2": [2.3, 5.3, 7.2], "optB88-vdW": [0.9, 4.1, 6.3], "spread": [2.1, 1.7, 1.4]}}}, "fastest_reaction_by_r²SCAN+rVV10_at_250_C": {"equation": "IMe → C₅H₇N₂* + H*, by C–H scission, on the face's metal atoms", "sort": "scission of one of its C–H bonds on the face's metal atoms", "lengths_at_its_top_Å": {"C–H, parting": 1.63}, "bader_charge_of_the_gas's_atoms_at_its_end_e": -1.05, "barrier_eV": {"r²SCAN+rVV10": 1.51, "rev-vdW-DF2": 1.49, "optB88-vdW": 1.5, "spread": "0.02 eV (1%)"}, "top_eV": {"r²SCAN+rVV10": -0.07, "rev-vdW-DF2": 0.08, "optB88-vdW": -0.03, "spread": "0.15 eV"}, "reaction_energy_eV": {"r²SCAN+rVV10": -1.42, "rev-vdW-DF2": -1.03, "optB88-vdW": -1.26, "spread": "0.39 eV (27%)"}, "vibrations": "calculated", "log10_prefactor_per_second_at_250_C": 12.6}, "log10_rate_of_the_fastest_reaction_per_site_per_second": {"r²SCAN+rVV10": [-0.3, 1.1], "rev-vdW-DF2": [-3.1, -0.4, 0.0], "optB88-vdW": [-3.2, -0.2, 0.8]}, "other_reactions": [{"equation": "IMe → C₅H₈N₂*, with new covalent bonds", "r²SCAN+rVV10": {"reaction_energy_eV": -1.38}, "notes_on_the_results": {"doubts": ["At 250 °C its product mostly falls back."]}}, {"equation": "IMe → C₅H₇N₂* + H*, by C–H scission, with the H going to the face's N", "r²SCAN+rVV10": {"top_eV": -0.58, "reaction_energy_eV": -0.83}, "notes_on_the_results": {"doubts": ["At 250 °C its product mostly falls back."]}}]}, "Si₃N₄": {"cell": "1.16 nm², 105 atoms before the gas, 1×1 k-points and 510 eV", "whole_molecule": {"held_by": "2 hydrogen bonds between its C and the face's H", "shortest_distances_Å": {"its C to the face's H": 2.24}, "bader_charge_of_the_bound_molecule_e": 0.03, "binding_energy_eV": {"r²SCAN+rVV10": -0.96, "rev-vdW-DF2": -0.89, "optB88-vdW": -1.07, "HSE06-D3(BJ)": -1.02, "ωB97M-V": -1.01, "spread": "0.18 eV (19%)"}, "vibrations": "calculated", "desorption": {"log10_prefactor_per_second_at_250_C": 16.3, "log10_rate_constant_per_second": {"r²SCAN+rVV10": [6.3, 8.3, 9.5], "rev-vdW-DF2": [7.1, 8.9, 10.1], "optB88-vdW": [4.9, 7.1, 8.6], "HSE06-D3(BJ)": [5.6, 7.7, 9.0], "ωB97M-V": [5.6, 7.7, 9.1], "spread": [2.2, 1.8, 1.5]}}}, "fastest_reaction_by_r²SCAN+rVV10_at_250_C": {"equation": "N–H* + IMe → N* and (IMe·H)*", "doubts": ["Some of these results are doubtful; see the notes after them."], "sort": "protonation of its carbene by the face's N–H", "lengths_at_its_top_Å": {"N–H, parting": 1.42, "H–C, forming": 1.3}, "bader_charge_of_the_gas's_atoms_at_its_end_e": 0.49, "barrier_eV": {"r²SCAN+rVV10": 0.46, "rev-vdW-DF2": 0.42, "optB88-vdW": 0.46, "HSE06-D3(BJ)": 0.48, "ωB97M-V": 0.63, "spread": "0.21 eV (46%)"}, "top_eV": {"r²SCAN+rVV10": -0.5, "rev-vdW-DF2": -0.48, "optB88-vdW": -0.61, "HSE06-D3(BJ)": -0.54, "ωB97M-V": -0.38, "spread": "0.23 eV (46%)"}, "reaction_energy_eV": {"r²SCAN+rVV10": -0.59, "rev-vdW-DF2": -0.55, "optB88-vdW": -0.71, "HSE06-D3(BJ)": -0.63, "ωB97M-V": -0.56, "spread": "0.16 eV (27%)"}, "vibrations": "calculated", "log10_prefactor_per_second_at_250_C": 11.3, "notes_on_the_results": {"doubts": ["By r²SCAN+rVV10 at 250 °C its product mostly falls back, so its rate rests on the assumed further step, and would be higher if that is quicker."]}}, "log10_rate_of_the_fastest_reaction_per_site_per_second": {"r²SCAN+rVV10": [-6.9, -8.0, -8.7], "rev-vdW-DF2": [-7.3, -8.3, -9.0], "optB88-vdW": [-6.1, -6.9, -7.8], "HSE06-D3(BJ)": [-6.6, -7.6, -8.4], "ωB97M-V": [-7.4, -8.3, -9.0], "spread": [1.3, 1.4, 1.2]}}}, "inhibitor_layers": {"TiN(100)": {"form": "a layer of C₅H₇N₂ from IMe, held by C–Ti bonds (IMe → C₅H₇N₂* + ½ H₂)", "molecules_in_the_cell": 6, "molecules_per_nm2": 3.4, "height_Å": 5.4, "bonds_to_the_face": {"C–Ti": {"for_each_molecule": 2.0, "mean_Å": 2.24}}, "share_of_the_face_hidden_from_above": 0.92, "widest_opening_from_above_Å": 2.7, "widest_opening_with_one_missing_Å": 3.2, "energy_of_adding_the_first_eV": {"r²SCAN+rVV10": -1.47, "rev-vdW-DF2": -1.22, "optB88-vdW": -1.38, "spread": "0.25 eV (17%)"}, "loss_by_H₂": {"equation": "C₅H₇N₂* + H₂ → IMe + H*", "doubts": ["Some of these results are doubtful; see the notes after them."], "top_eV": {"r²SCAN+rVV10": 0.84, "rev-vdW-DF2": 0.85, "optB88-vdW": 0.9, "spread": "0.06 eV (7%)"}, "note": "In r²SCAN+rVV10 its top is crossed far faster than this, and the rate is set by the escape of what leaves.", "reaction_energy_with_the_by_product_adsorbed_eV": {"r²SCAN+rVV10": 0.13, "rev-vdW-DF2": 0.18, "optB88-vdW": 0.18, "spread": "0.05 eV (38%)"}, "reaction_energy_with_the_by_product_in_the_gas_eV": {"r²SCAN+rVV10": 1.91, "rev-vdW-DF2": 1.74, "optB88-vdW": 1.98, "spread": "0.24 eV (13%)"}, "vibrations": "calculated", "log10_rate_per_molecule_per_second": {"r²SCAN+rVV10": [-13.3, -8.8, -5.8], "rev-vdW-DF2": [-11.1, -7.1, -4.5], "optB88-vdW": [-14.0, -9.4, -6.3], "spread": [2.9, 2.3, 1.8]}, "notes_on_the_results": {"doubts": ["A stretch of its way has no located saddle, and a higher one may lie there."]}}}, "Si₃N₄": {"no_layer": "No layer was built, since by r²SCAN+rVV10 the whole molecule leaves within a second even at 100 °C, and no reaction that was found would leave a lasting product within an hour at 1 kPa and up to 400 °C."}}, "precursor_on_a_full_layer": {"TiN(100)": {"note": "These take the layer as given, though r²SCAN+rVV10 doesn't show it to stay at 150 °C.", "cell": "1.78 nm², with 244 atoms in the slab and its layer, 2×2 k-points and a cutoff of 540 eV", "not_searched": ["The clean face's reaction Ru(tmm)(CO)₃ → C₇H₅O₃Ru* + H*, by C–H scission, with the H going to the face's N wasn't searched here.", "The clean face's reaction Ru(tmm)(CO)₃ → RuC₇H₆O₃*, with new covalent bonds wasn't searched here."], "whole_molecule": {"held_by": "no bond or hydrogen bond, going by distances", "shortest_distances_Å": {"its C to an inhibitor's H": 2.58}, "height_of_its_Ru_above_the_undisturbed_layer's_highest_heavy_atom_Å": 1.7, "bader_charge_of_the_bound_molecule_e": -0.18, "binding_energy_eV": {"r²SCAN+rVV10": -0.72, "rev-vdW-DF2": -0.59, "optB88-vdW": -0.88, "spread": "0.29 eV (40%)"}, "vibrations": "estimated", "desorption": {"log10_prefactor_per_second_at_250_C": 17.6, "log10_rate_constant_per_second": {"r²SCAN+rVV10": [10.3, 11.7, 12.6], "rev-vdW-DF2": [11.9, 13.0, "at once"], "optB88-vdW": [8.4, 10.2, 11.4], "spread": [3.5, 2.8, null]}}}, "fastest_reaction_by_r²SCAN+rVV10_at_250_C": {"equation": "Ru(tmm)(CO)₃ → Ru(tmm)(CO)₂* + CO*", "doubts": ["Some of these results are doubtful; see the notes after them."], "sort": "scission of its Ru–CO bond", "lengths_at_its_top_Å": {"Ru–C, parting": 3.08}, "barrier_eV": {"r²SCAN+rVV10": 1.09, "rev-vdW-DF2": 1.27, "optB88-vdW": 1.13, "spread": "0.18 eV (17%)"}, "top_eV": {"r²SCAN+rVV10": 0.36, "rev-vdW-DF2": 0.68, "optB88-vdW": 0.26, "spread": "0.42 eV (117%)"}, "reaction_energy_eV": {"r²SCAN+rVV10": -0.17, "rev-vdW-DF2": 0.03, "optB88-vdW": -0.34, "spread": "0.37 eV (218%)"}, "vibrations": "estimated", "log10_prefactor_per_second_at_250_C": 12.0, "notes_on_the_results": {"doubts": ["By r²SCAN+rVV10 at 250 °C its product mostly falls back, so its rate rests on the assumed further step, and would be higher if that is quicker.", "Its saddle wasn't followed down to the reactants and the products.", "Its product has a RuC₆H₆O₂ with no bond to the face or the layer. Whether that would stay wasn't calculated."]}}}}, "precursor_on_a_layer_with_one_molecule_missing": {"TiN(100)": {"note": "These take the layer as given, though r²SCAN+rVV10 doesn't show it to stay at 150 °C.", "cell": "1.78 nm², with 230 atoms in the slab and its layer, 2×2 k-points and a cutoff of 540 eV", "not_searched": ["The clean face's reaction Ru(tmm)(CO)₃ → C₇H₅O₃Ru* + H*, by C–H scission, with the H going to the face's N wasn't searched here.", "The clean face's reaction Ru(tmm)(CO)₃ → RuC₇H₆O₃*, with new covalent bonds wasn't searched here."], "whole_molecule": {"held_by": "no bond or hydrogen bond, going by distances", "shortest_distances_Å": {"its O to the face's Ti": 2.56}, "height_of_its_Ru_above_the_undisturbed_layer's_highest_heavy_atom_Å": 0.1, "bader_charge_of_the_bound_molecule_e": -0.34, "binding_energy_eV": {"r²SCAN+rVV10": -0.83, "rev-vdW-DF2": -0.55, "optB88-vdW": -0.89, "spread": "0.34 eV (41%)"}, "vibrations": "estimated", "desorption": {"log10_prefactor_per_second_at_250_C": 17.6, "log10_rate_constant_per_second": {"r²SCAN+rVV10": [9.1, 10.7], "rev-vdW-DF2": [12.4, "at once", "at once"], "optB88-vdW": [8.3, 10.1, 11.3]}}}, "fastest_reaction_by_r²SCAN+rVV10_at_250_C": {"equation": "Ru(tmm)(CO)₃ → Ru(tmm)(CO)₂* + CO*", "doubts": ["Its way in between the inhibitors wasn't followed all the way from the gas, and may have a higher point.", "Some of these results are doubtful; see the notes after them."], "sort": "scission of its Ru–CO bond", "lengths_at_its_top_Å": {"Ru–C, parting": 3.48}, "barrier_eV": {"r²SCAN+rVV10": 1.48, "rev-vdW-DF2": 1.47, "optB88-vdW": 1.44, "spread": "0.04 eV (3%)"}, "reaction_energy_eV": {"r²SCAN+rVV10": -0.15, "rev-vdW-DF2": -0.02, "optB88-vdW": -0.3, "spread": "0.28 eV (187%)"}, "vibrations": "estimated", "log10_prefactor_per_second_at_250_C": 12.4, "notes_on_the_results": {"doubts": ["By r²SCAN+rVV10 at 250 °C its product mostly falls back, so its rate rests on the assumed further step, and would be higher if that is quicker, as when its parts move apart on the metal or one of them desorbs.", "Its saddle wasn't followed down to the reactants and the products."]}}}}, "comparison": {"about": "These are calculated steps on ideal slabs, and no forecast of whether or where a film grows, even where the methods agree. A rule that we built on such steps called 22 of 50 published cases of selective deposition rightly (44%), where always saying “no selectivity” gets 25. What follows comes from the same states as the rates above. The precursor's uptake is how often an empty site gains it for at least a second. Where the bound molecule stays that long, every collision is assumed to count, less any that a calculated saddle before that state turns back. Otherwise it's the collisions times the chance of its likeliest reaction that leaves its central atom there. It has a range where a product can fall back or carry that atom off, or where the whole molecule, if it ignored its neighbours, would fill most sites but leaves within a second, as the further step that uses that state up takes a second or no time. Where r²SCAN+rVV10 has a by-product leave within that second, its calculated exit is the further step, and gives no range. By our own criterion the inhibitor stays where a lone molecule takes the layer's form within 100 s at 100 Pa, and then can't return to the gas within a second. A form that loses an H to a metal, or an acidic one to a bare metallic nitride's N or a metal's adsorbed O (whose hop to the metal is assumed), stays instead unless it's over 0.2 eV uphill in free energy, with that H adsorbed or gone as H₂ at 0.1 Pa, and always where we lack the H's energy. The layer is then taken to be complete, unless heat removes one of its molecules, or takes one over the top of a scission on a metal (other than a β hydrogen's), within a second, which may only thin it, and the precursor then has no rate. Nor has it where a form that wouldn't last crosses such a top, or loses one of two fragments other than H, sooner than it returns to the gas. Otherwise, where no form stays the surface is taken to be clean, though a few molecules may still break there, and where only another form does, whose layer wasn't calculated, the precursor has no rate. A layer is full by our own cut-off on what a further molecule gains, and a missing molecule's site is as it was before the inhibitor came. Further bonds, cross-links and reactions of a molecule's leftover ligands are left out, and only a few sorts of loss were searched. A form that has given off a by-product is assumed not to return, though on a hydroxylated oxide it might, by taking a neighbouring OH's proton.", "the_inhibitor's_fate": {"TiN(100)": {"note": "These leave out its decomposition, which has no calculated rate.", "r²SCAN+rVV10": ["reacts too slowly to stay", "stays unless it decomposes", "stays unless it decomposes"], "rev-vdW-DF2": ["reacts too slowly to stay", "stays unless it decomposes", "stays unless it decomposes"], "optB88-vdW": ["reacts too slowly to stay", "stays unless it decomposes", "stays unless it decomposes"]}, "Si₃N₄": {"r²SCAN+rVV10": ["doesn't stay", "doesn't stay", "doesn't stay"], "rev-vdW-DF2": ["doesn't stay", "doesn't stay", "doesn't stay"], "optB88-vdW": ["doesn't stay", "doesn't stay", "doesn't stay"], "HSE06-D3(BJ)": ["doesn't stay", "doesn't stay", "doesn't stay"], "ωB97M-V": ["doesn't stay", "doesn't stay", "doesn't stay"]}}, "log10_of_the_precursor's_uptake_on_TiN(100)_over_that_on_Si₃N₄": {"without the inhibitor": {"r²SCAN+rVV10": ["9.8 to 14.6", "7.6 to 13.8", "4.3 to 12.1"], "rev-vdW-DF2": ["6.8 to 14.6", "3.6 to 12.0", "0.9 to 9.7"], "optB88-vdW": ["6.6 to 12.8", "3.6 to 11.2", "0.9 to 9.0"], "spread": [3.2, 4.0, 3.4]}}, "at_250_C": {"the inhibitor": "By r²SCAN+rVV10, on TiN(100) the inhibitor stays unless it decomposes, and on Si₃N₄ it doesn't stay. On TiN(100) no rate is given for the layer's loss by heat.", "without the inhibitor": "By r²SCAN+rVV10, on TiN(100) the precursor is taken up by reacting (Ru(tmm)(CO)₃ → Ru(tmm)(CO)₂* + CO*), at about 10^3 s⁻¹, or at about 10^4 s⁻¹ if the product of another path (Ru(tmm)(CO)₃ → RuC₇H₆O₃*, with new covalent bonds), which can fall back, is used up at once. On Si₃N₄ the precursor is taken up by reacting (Ru(tmm)(CO)₃ → Ru(tmm)(CO)₂* + CO), at about 10^-10 s⁻¹, or at about 10^-5 s⁻¹ if the product of another path (N–H* + Ru(tmm)(CO)₃ → N–Ru(CO)₃(tmm·H)*), which can fall back, is used up at once. Its calculated uptake is at least tenfold faster on TiN(100) by all 3 methods."}}, "run_times": {"about": "Measured hours of all the calculations that this pair draws on, most of which other records share. A card is a GPU.", "programs": ["dft", "dft", "PET-MAD-S 1.6.0", "dft-python", "simple-dftd3 1.7"], "r²SCAN+rVV10": {"core_hours": 1858.3}, "rev-vdW-DF2": {"core_hours": 170.86}, "optB88-vdW": {"core_hours": 252.74}, "HSE06-D3(BJ)": {"core_hours": 1.89, "card_hours": 0.08}, "ωB97M-V": {"core_hours": 2.61, "card_hours": 0.14}, "searches, and other runs": {"core_hours": 590.1, "card_hours": 0.21}}}